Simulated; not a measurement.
{"formula": "AgNb(PO4)2", "space_group": "C2/m", "property": "point defect", "of": {"defect": "interstitial O"}, "method": {"name": "r²SCAN supercell at one k-point, searched from several starting structures in PBEsol, corrected for its size, and set against HSE06's band edges", "program": "VASP 6.6.1, with our DFT code for the band edges and the permittivity, and pydefect 0.10.1 for the correction"}, "notes": ["Charges from +2 to −2 were calculated, in a supercell of 48 atoms whose images lie 9.6 Å apart. There, at one mean-value k-point, away from Γ, VASP relaxed 19 defect structures with PBEsol, and then, with r²SCAN, the best at each charge that the defect held. A relaxation stops, often at its first step in the second functional, once it is predicted to gain under 4 meV more in the first or 8 meV in the second, and that gain is counted. One that runs out of steps may have up to 50 meV left. The size correction (after Kumagai and Oba) uses a static permittivity of 7.0 to 11.9 by axis.", "Only its likeliest places were calculated, so a lower one may have been missed. Only the nearest neighbours are listed, so longer bonds may be left out.", "The remaining notes are on the crystal's structure and ground state.", "r²SCAN puts Cu's and Ag's filled d levels too high, so such a compound's gap is typically 0.8 to 1.5 eV too narrow, and can close."], "caution": "Some of these results are doubtful; see the notes after them.", "structure": {"cell": {"a": 8.635, "b": 5.275, "c": 8.038, "beta": 98.95}, "sites": [["Ag", "2a", 0, 0, 0], ["Nb", "2c", 0, 0, 0.5], ["P", "4i", 0.3177, 0, 0.2892], ["O", "4i", 0.1997, 0, 0.4176], ["O", "4i", 0.2401, 0, 0.1112], ["O", "8j", 0.076, 0.2647, 0.6672]], "relaxed_in": "r²SCAN", "starting_structure": "a calculated one from the Alexandria database"}, "values": {"stable_charges": null, "transition_levels": null, "formation_energy_with_fermi_level_at_valence_band_top_eV": null, "formation_energy_with_fermi_level_in_mid_gap_eV": null}, "ground_state": {"method": "r²SCAN", "program": "our DFT code", "energy_above_hull_meV_per_atom": 16, "magnetic_order": "none"}, "notes_on_the_results": {"notes": ["The band edges are HSE06's, by our DFT code, 3.0 eV apart. Aligned by the mean electrostatic potential, HSE06's valence-band top lies 0.82 eV below r²SCAN's, and its conduction-band bottom 0.36 eV above r²SCAN's, whose gap is 1.81 eV with the supercell's settings. Unless it is said below, a deep level stays put while those edges move, so its depth changes by that edge's shift.", "The defect's levels aren't settled, since at a charge of +2 the whole cell rearranged. Started from the same rearrangement, the perfect supercell gains nothing that matters in PBEsol, so the rearrangement is the defect's own, and reaches too far for this cell.", "The study goes on without counting those runs of the defect, so none of the numbers below is settled. That leaves no calculated state at a charge of +2, though one there may be stable. It may lie far lower, so any formation energy below may be far too high, and any charge beyond those that were calculated is a guess. As the Fermi level rises through the gap, the defect's charge goes from 0 to −1, then −2. (0/−1) isn't settled: at a charge of 0, a further hole may well be held like the one before it, but this method can't show by how much. (−1/−2) lies 1.68 eV above the valence-band top and 1.32 eV below the conduction-band bottom: its hole traps itself on a single Ag (one with 3 O neighbours). That comes from the closed shell's own orbital, counted from the band edge, which avoids the self-interaction that spreads such a carrier. This level moves with that edge, so HSE06's shift is no part of its depth. It isn't known whether the defect can turn positive.", "At a charge of −2, it has 1 P at 1.49 Å, and one P atom has moved 1.0 Å towards it. At a charge of −1 the defect has the trapped hole. 70% of its orbital is on one Ag, with 11% on one O nearby. The Ag's 3 bonds to O, of 2.22 to 2.40 Å, shorten by between 0.09 and 0.25 Å.", "Formation energy, not settled: 0.83 eV with the Fermi level in mid-gap (2.09 eV or less at the valence-band top and −1.98 eV at the conduction-band bottom), under the conditions of growth that favour the defect most, with a chemical potential, counted from the element at 0 K, of −1.10 eV for O, in equilibrium with O₂ gas at 1000 K and 1 bar. Under the conditions that favour it least, it costs 0.46 eV more. Where the energy is below zero, the defect would form until it had moved the Fermi level. These energies put the crystal 16 meV per atom above its competing phases of other formulas, which is within the functional's error, so it is taken as level with them, which narrows the chemical potentials' range or fixes them.", "At a charge of −1 the defect can capture an electron from the conduction-band bottom, which frees 1.32 eV. Its luminescence isn't settled, since its levels aren't, so these numbers are only for information. The atoms then move, by 2.8 amu^½ Å in mass-weighted distance, and give 0.75 eV to phonons, so the emission peaks at 0.56 eV. Of that relaxation, 0.34 eV is the correction for the cell's size, mostly for the ions' polarisation beyond it. The motion and its forces are only those within the cell. By the forces that set off that motion, the phonons' mean energy is 78 meV, and so the Huang–Rhys factor is 9.6. That makes the band 0.57 eV wide at half its height in the cold, and 0.60 eV at 300 K. The two states' parabolas cross 0.11 eV up, which is the classical barrier to capture without light. Any error in HSE06's gap passes into these energies.", "At a charge of +2, 0 and −2 at least one starting structure didn't settle, or rearranged the whole cell, and is left out.", "These further numbers aren't settled. A state at a charge of +2 isn't counted, since the whole cell rearranged. If it is counted, then by r²SCAN's own states, at +2, +1, 0, −1 and −2, without the trapped one, the metastable (0/−1) lies 0.16 eV above the valence-band top, and (+2/−1) lies 0.39 eV above the valence-band top."], "on_the_method": {"known_error": "This sort of defect wasn't checked systematically, but donors' levels deeper than 0.1 eV were 0.4 eV from measured ones on average, and anion vacancies' 0.6 eV; formation energies were 0.5 eV off for Schottky and Frenkel pairs, nearly all in halides, and a like calculation of neutral oxygen vacancies was 0.8 eV off."}}, "run_times": {"this_property": ["Our DFT code, r²SCAN single point (12 atoms, 63 k-points): 8 s on 4 vCPUs (Intel Xeon).", "Our DFT code, HSE06 single point with band energies (12 atoms, 63 k-points, bands at 5 k-points): 1.8 min on 16 vCPUs (Intel Xeon).", "Our DFT code, r²SCAN single point with band energies (12 atoms, 108 k-points, bands at 4 k-points): 8 s on 4 vCPUs (Intel Xeon).", "Our DFT code, r²SCAN DFPT Γ-point phonons, permittivity and Born charges with their ground state (12 atoms, 96 k-points, further k-points of its own for the field's response): 28 s on 16 vCPUs (AMD EPYC).", "pydefect, finite-size charge corrections, 28 runs: 2 to 3 s each on 4 vCPUs, summing to 58 s.", "Its runs, timed or not, include those on the perfect crystal, and any on an element, but not those behind its hull of competing phases."]}}